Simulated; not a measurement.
{"formula": "AuCr(SO4)2", "space_group": "C2/m", "property": "relaxed structure and formation energy", "method": {"name": "r²SCAN+U (U = 1 eV on Cr)", "program": "dft", "known_error": "On oxides and halides with a U in our tests, it missed measured formation enthalpies by 0.03 eV per atom and volumes by 1% on average. Its competing phases and elements may have used any of our builds. Put on one zero, their energies agreed within 0.13 meV per atom in nine of ten, but about one magnetic run in fifty ended in another state."}, "notes": ["A learned potential took the relaxation's first steps, and DFT finished it. No distortion of lower symmetry was looked for, except any that an order of spins or orbitals brings, so the crystal may be unstable against one.", "The values with spin–orbit coupling rest on a further run, with no atom moved and the spins started along c. All the others leave it out.", "The hull is built from a list of measured and predicted phases of these elements, in the same method. Most of those were relaxed by a learned potential and then loosely by DFT, which in a few left the potential's cell as it was.", "The energies of the metals with a U, and of O₂, F₂ and Cl₂, each have a shift that is fitted to measured formation enthalpies.", "A label such as O1 counts that element's sites, in the structure's order.", "The formation energy is relative to fcc Au, Cr's fitted energy, orthorhombic S₈ and O₂'s fitted energy.", "Our list of phases has no other structure of this formula, so none was compared.", "Its gap is called direct or indirect in the zone of the magnetic cell, which is twice as large as the crystal's primitive cell and folds its bands.", "In our tests on oxides, the gap in r²SCAN with a U missed measured ones by 0.5 eV on average, and was about as often too wide as too narrow.", "With spin–orbit coupling a gap in r²SCAN+U is usually too narrow, so it needn't be nearer the real one than the gap without.", "r²SCAN+U can choose the wrong magnetic order, or give one to a crystal that really has none."], "structure": {"cell": {"a": 8.336, "b": 5.16, "c": 8.031, "beta": 100.57}, "sites": [["Au", "2a", 0, 0, 0], ["Cr", "2c", 0, 0, 0.5], ["S", "4i", 0.3206, 0, 0.3039], ["O", "4i", 0.2138, 0, 0.4304], ["O", "4i", 0.2352, 0, 0.127], ["O", "8j", 0.0736, 0.2673, 0.6729]], "relaxed_in": "r²SCAN+U (U = 1 eV on Cr)", "before_relaxation": {"source": "a calculated one from the Alexandria database", "space_group": "C2/m", "cell": {"a": 8.545, "b": 5.213, "c": 8.279, "beta": 101.59}, "sites": [["Au", "2a", 0, 0, 0], ["Cr", "2c", 0, 0, 0.5], ["S", "4i", 0.3148, 0, 0.3049], ["O", "4i", 0.2086, 0, 0.4252], ["O", "4i", 0.2323, 0, 0.1299], ["O", "8j", 0.081, 0.2679, 0.6708]]}}, "values": {"formation_energy_eV_per_atom": -1.463, "energy_above_hull_meV_per_atom": 63, "band_gap_eV": 2.32, "gap_is_direct": false, "least_direct_gap_eV": 2.35, "density_g_per_cm3": 4.31, "volume_Å3_per_atom": 14.15, "magnetic_order": "antiferromagnetic", "kind_of_order_is_decided_in_this_method": true, "net_moment_μB_per_formula_unit": 0.0, "formation_energy_with_spin_orbit_eV_per_atom": -1.456, "band_gap_with_spin_orbit_eV": 2.06, "dimensions_of_bonding": 3, "is_polar": false, "nearest_neighbours_Å": {"S–O": 1.47, "Cr–O": 1.96, "Au–O": 2.04}, "neighbours": {"Au": "2 O at 2.04 Å (180° apart)", "Cr": "6 O (2 at 1.96 and 4 at 1.97 Å) [CrO₆ octahedron]", "S": "4 O (2 at 1.47 and 2 at 1.48 Å)", "O1": "1 S at 1.47 Å and 1 Cr at 1.96 Å (S–O–Cr 153°)", "O2": "1 S at 1.47 Å and 1 Au at 2.04 Å (S–O–Au 137°)", "O3": "1 S at 1.48 Å and 1 Cr at 1.97 Å (S–O–Cr 139°)"}, "lowest_mixture_of_other_formulas": [{"formula": "Cr2(SO4)3", "space_group": "R-3", "share_of_atoms": 0.708, "formation_energy_eV_per_atom": -1.794}, {"formula": "AuSO4", "space_group": "Pbca", "share_of_atoms": 0.25, "formation_energy_eV_per_atom": -1.023, "structure_is_from": "the Materials Project"}, {"formula": "Au", "share_of_atoms": 0.042}], "energy_above_that_mixture_meV_per_atom": 63}, "notes_on_the_results": {"notes": ["Through its 6 O, Cr shares corners with 6 S. Through its 4 O, S shares corners with 3 Cr. That count leaves out Au.", "Occupations of the d shells' natural orbitals, out of 1 for each spin, with U = 1 eV on Cr: Cr, majority 0.97 × 3, 0.27, 0.26 and minority 0.22, 0.21, 0.10, 0.09, 0.07."]}, "run_times": {"relaxation_and_ground_state": ["The learned potential PET-OMat, first guess at the structure, which DFT may not use (12 atoms): 12 s on 4 vCPUs (AMD EPYC).", "r²SCAN+U single point, 7 runs: from 10 s (12 atoms, 64 k-points, light settings) to 22 s (24 atoms, 30 k-points, spin-polarised, light settings) on 4 vCPUs (AMD EPYC), summing to 1.7 min.", "r²SCAN+U single point, 6 runs (spin-polarised): from 7 s (24 atoms, 32 k-points, light settings) to 21 s (24 atoms, 128 k-points) on 16 vCPUs (AMD EPYC), summing to 70 s.", "r²SCAN+U relaxation (12 atoms, 63 k-points, spin-polarised, 7 steps): 11 s on 16 vCPUs (AMD EPYC).", "r²SCAN+U single point with band energies, 4 runs (24 atoms, spin-polarised): from 12 s (16 k-points, bands at 13 k-points) to 59 s (128 k-points, bands at 109 k-points) on 16 vCPUs (AMD EPYC), summing to 2.2 min.", "r²SCAN+U+SOC single point with band energies, 2 runs (24 atoms, 16 k-points): 33 s (bands at 13 k-points) and 46 s (with a search for the band edges over many further k-points) on 16 vCPUs (AMD EPYC).", "Together these used 86 vCPU-minutes."]}}